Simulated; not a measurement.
{"formula": "Lu3Ga5O12", "space_group": "Ia-3d", "property": "lattice thermal conductivity", "of": {"temperature_K": 600}, "method": {"name": "the phonons' Boltzmann equation with three-phonon, four-phonon and isotope scattering, and wave-like tunnelling between branches, on forces from r²SCAN", "program": "The DFT code, phono3py 4.13 and FourPhonon 1.3, with our own scripts for the force constants", "known_error": "Our test against measurement left out runs that failed such a check."}, "notes": ["The crystal is taken as perfectly ordered, and any mixing of its elements on one kind of site, as in a solid solution, would usually lower the conductivity, and greatly if their masses differ widely.", "An element's sites are numbered in the order in which the structure lists them.", "Wavevectors q are in the reciprocal axes of the conventional cell.", "The remaining notes are on the crystal's structure and ground state.", "The gap in r²SCAN is typically 20 to 30% too narrow, by our tests."], "caution": "Some of these results are doubtful; see the notes after them.", "values": {"conductivity_W_per_m_K": null}, "structure": {"cell": {"a": 12.172}, "sites": [["Lu", "24c", 0.125, 0, 0.25], ["Ga", "16a", 0, 0, 0], ["Ga", "24d", 0.375, 0, 0.25], ["O", "96h", 0.0266, 0.0569, 0.6505]], "relaxed_in": "r²SCAN", "starting_structure": "a calculated one from the Materials Project"}, "ground_state": {"method": "r²SCAN", "program": "dft", "energy_above_hull_meV_per_atom": 0, "magnetic_order": "none"}, "notes_on_the_results": {"notes": ["The conductivity isn't settled, since the mesh of phonons is too coarse for it.", "The solution itself came to 2.72 W/(m K), as a mean over directions. That and the figures below may be far off, and count as no values. The force constants were fitted to the forces in 18 randomly displaced supercells, with Born charges found by perturbation theory with r²SCAN.", "The heat capacity is 3.40 MJ/(m³ K). In displacements as large as classical thermal motion's, the cubic forces are 21% of the harmonic ones. The strongest bonds set that figure, which says little of a loosely held atom. Over all the modes, most of which carry little heat, the phonons' widths are on average 4.5% of their frequencies. Four-phonon collisions make 7% of the scattering of those that carry the heat.", "Half of the heat is carried by phonons below 45 cm⁻¹, and nine tenths below 130, in a spectrum that reaches 762. Half is carried by free paths of over 37 nm, in modes that hold 0.26% of the heat capacity. Half is carried by phonons that are faster than 3.1 km/s, and half by those that live longer than 8.9 ps. These medians follow whichever modes still carry the heat, so more scattering can raise them.", "By frequency, 63% of the heat is carried below 50 cm⁻¹, and from there, in steps of 25 cm⁻¹, the shares are 20, 5, 2, 2, 1, 1, 1 and 1%, with 5% above 250. By branch, counted from the lowest at each wavevector, the first 6 carry 24, 40, 17, 1, 2 and 1%, and the other 234 together 14%.", "These are the 8 modes with the largest shares of the heat on this mesh of 125 wavevectors, each with its number of equivalent wavevectors, its frequency, speed and lifetime, and their joint share: branch 2 at q = (1/5, 1/5, 0), ×12, 27 cm⁻¹, 3.4 km/s, 38 ps, 19.8%; branch 3 at q = (1/5, 1/5, 0), ×12, 48 cm⁻¹, 5.9 km/s, 7.4 ps, 11.8%; branch 1 at q = (1/5, 1/5, 0), ×12, 25 cm⁻¹, 3.2 km/s, 18 ps, 8.3%; branch 2 at q = (2/5, 1/5, 1/5), ×24, 45 cm⁻¹, 3.0 km/s, 12 ps, 7.5%; branch 1 at q = (2/5, 1/5, 1/5), ×24, 44 cm⁻¹, 3.0 km/s, 8.7 ps, 5.3%; branch 2 at q = (2/5, 0, 0), ×6, 37 cm⁻¹, 3.2 km/s, 23 ps, 4.3%; branch 1 at q = (2/5, 0, 0), ×6, 37 cm⁻¹, 3.2 km/s, 23 ps, 4.3%; branch 2 at q = (3/5, 1/5, 0), ×24, 56 cm⁻¹, 2.7 km/s, 9.5 ps, 4.1%. The modes nearest Γ also stand for the longer waves that the mesh misses, so their shares, and those of the lowest frequencies, depend on the mesh.", "It would be 5% higher without four-phonon scattering, 11% higher with one isotope of each element, and the same by relaxation times. Tunnelling between modes gives 36% of it, or 0.98 W/(m K), which is left out of the shares of the heat above. Our own correction for the longest sound waves, which phono3py's mesh samples poorly, gives 14% of the conductivity. In grains of 100 nm, whose walls scatter every phonon, it is 2.14 W/(m K), or 79% as much. Of the heat in those grains, tunnelling aside, half is carried below 49 cm⁻¹ and nine tenths below 185, and the lowest three branches carry 72%. Tunnelling isn't calculated again for the mean values without four-phonon scattering, with one isotope of each element and in grains, but is held at 0.98 W/(m K).", "By the fitted force constants, the lowest optical mode at Γ is 81 cm⁻¹, with 84% of its kinetic energy on Lu; and the lowest mode of the waves that double the cell, at N, is 60 cm⁻¹, moving the atoms mostly across the wavevector, with 60% of its kinetic energy on Lu, 26% on Ga (15% on Ga2 and 11% on Ga1) and 14% on O.", "At 600 K its phonons are strongly damped. Heat then also shifts their frequencies, which is left out, and can change the value by a third or more.", "A separate calculation of its harmonic spectrum, by frozen waves, found no imaginary mode at its own wavevectors."]}, "run_times": {"this_property": ["Drawing of randomly displaced supercells: 5 s on 4 vCPUs (AMD EPYC).", "r²SCAN single point, 22 runs: from 44 s (320 atoms, 1 k-point) to 3.6 min (400 atoms, 2 k-points) on 16 vCPUs (AMD EPYC), summing to 34 min.", "r²SCAN DFPT permittivity and Born charges with their ground state (80 atoms, 3×3×3 k-mesh, further k-points of its own for the field's response): 3.5 min on 16 vCPUs (Intel Xeon).", "phono3py and FourPhonon, phonon Boltzmann transport with three-phonon scattering and randomly sampled four-phonon processes, after a fit of force constants to given forces (80 atoms, 125 three-phonon q-points): 11 min on 32 vCPUs (AMD EPYC).", "Together these used 16 vCPU-hours."]}}